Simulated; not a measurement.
{"formula": "GdYH2Br4", "space_group": "P-6m2", "property": "effective masses", "method": {"name": "r²SCAN+rVV10 without spin–orbit coupling or phonons, as the bare bands' conductivity masses, averaged over each edge's carriers at 300 K", "program": "The DFT code and BoltzTraP2 26.3.1"}, "notes": ["A carrier's mass is the harmonic mean over directions.", "The distance to the next band is the least at one k-point, among the states within 0.1 eV of the edge.", "The masses are averaged over magnetic domains.", "Spin–orbit coupling on its heavy atoms can change the masses markedly.", "The moments are held in their order, which a real crystal may have lost at 300 K. Another order, even of nearly the same energy, can halve or double a heavy mass.", "Values are capped at 50 mₑ. A heavier mass is only rough, and the interpolation's noise can make it far too light.", "The magnetic cell is 4 times as large as the crystal's primitive cell. That folds the bands, so the next band can be the same one, brought from another wavevector.", "The remaining notes are on the crystal's structure and ground state.", "The gap of a halide in r²SCAN+rVV10 is typically 25 to 35% too narrow, by our tests.", "r²SCAN+rVV10 can choose the wrong magnetic order, or give one to a crystal that really has none."], "caution": "Some of these results are doubtful; see the notes after them.", "values": {"electron_mass_mₑ": "over 50", "electron_masses_by_direction_mₑ": {"in the ab plane": "over 50", "along c": "over 50"}, "electron_density_of_states_mass_mₑ": 26, "effective_density_of_conduction_states_at_300_K_per_cm3": 3.4e+21, "distance_to_the_next_conduction_band_of_its_spin_eV": 0.0, "hole_mass_mₑ": 1.4, "hole_masses_by_direction_mₑ": {"in the ab plane": 1.7, "along c": 1.1}, "hole_density_of_states_mass_mₑ": 1.7, "effective_density_of_valence_states_at_300_K_per_cm3": 5.7e+19, "distance_to_the_next_valence_band_of_its_spin_eV": 0.26}, "structure": {"cell": {"a": 3.839, "c": 13.985}, "sites": [["Gd", "1a", 0, 0, 0], ["Y", "1b", 0, 0, 0.5], ["H", "1c", "1/3", "2/3", 0], ["H", "1f", "2/3", "1/3", 0.5], ["Br", "2h", "1/3", "2/3", 0.364], ["Br", "2i", "2/3", "1/3", 0.1378]], "relaxed_in": "r²SCAN+rVV10", "starting_structure": "a calculated one from the Open Quantum Materials Database"}, "ground_state": {"method": "r²SCAN+rVV10", "program": "dft", "energy_above_hull_meV_per_atom": 0, "magnetic_order": "antiferromagnetic"}, "notes_on_the_results": {"notes": ["Electrons: 150 mₑ in the ab plane and over 17000 along c, with a harmonic mean of 220. Their density-of-states mass, with all bands and valleys, is 26.4 mₑ. At the edge's own wavevector, the next band of its spin lies 0.01 eV higher. Among the states within 0.1 eV of the edge, that vertical distance falls to zero.", "The conduction bottom is probably gadolinium's empty 4f level, as it chiefly was in 161 of the 162 similar crystals with such heavy electrons whose edges we analysed. The electrons' masses then depend strongly on where that level falls, and in one repeat a second code's was nearly three times as heavy.", "A check of the slopes at some points suggests that the interpolation makes the electrons about 10% too heavy."], "on_the_method": {"known_error": "We have no test on magnets or on bands as narrow as its electrons', whose masses depend strongly on the functional, and whose real carriers often hop as small polarons."}}, "run_times": {"this_property": ["r²SCAN+rVV10 single point with band energies, 9 runs (32 atoms, 144 k-points, spin-polarised): from 47 s (bands at 1 k-point) to 4.5 min (bands at 160 k-points) on 16 vCPUs (AMD EPYC), summing to 25 min.", "BoltzTraP2, band interpolation and Boltzmann transport (32 atoms, 34 bands, 317 irreducible k-points): 11 s on 4 vCPUs (Intel Xeon).", "Together these used 6.8 vCPU-hours."]}}